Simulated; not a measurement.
{"material": "NiSi on O-terminated diamond(110)", "family": "contacts to diamond", "design": {"semiconductor": "diamond", "face": "(110)", "contact": "NiSi", "termination": "O"}, "name": "NiSi on O-terminated diamond(110)", "semiconductor": "diamond", "semiconductor_face": "(110)", "contact": "NiSi", "contact_structure": "MnP type", "contact_space_group": "Pnma", "spin": "none, so any magnetic order is left out", "terminating_element": "O", "segregated_element": null, "method": "Periodic cells of alternating semiconductor and contact, each with two interfaces and its own orientation of the contact, which takes the strain. The learned potential PET-MAD chose each cell's endings and arrangement. Our DFT code then relaxed all but the semiconductor's middle in r²SCAN (PAW, 480 eV). A barrier joins r²SCAN's Fermi level to the bulk's HSE06 band edges through the electrostatic potential in that middle, with spin–orbit coupling in the valence edge. It and the interface energy are means of the cell's two interfaces. The interface energy is against the bulk semiconductor and the strained contact, whose strain energy is the learned potential's, at the chemical potentials given, which are in the middle of any range that is left free, and against the pure element for any added atoms. That with no reservoir has each cell at the potentials that favour it least, of those that the two crystals allow. A relaxation has settled once its forces are under 0.12 eV/Å and the next step promises under 0.03 eV, or once they are under 0.35 eV/Å and two steps have gained under 0.03 eV.", "check_against_measurements": {"summary": "This method failed its comparison with measurements on such contacts. Against published hole barriers of 38 contacts on bare or terminated diamond, it was 0.62 eV off (root mean square), and 0.31 eV too high on average. The difference between two contacts or terminations was 0.66 eV off, which ties with the 0.67 eV of predicting none. Compounds and interface energies are unchecked. That comparison came before terminated faces were made to keep their order, and a rerun of most of those cases was no better. The calculated gap is 5.30 eV, against a measured 5.47 (as quoted by Baumann and Nemanich, Journal of Applied Physics 83, 2072, 1998). So these values are this method's, and aren't known to be a real contact's.", "properties": {}}, "notes": ["with one cell, the barrier is that of the arrangement found, and another search could give a different one", "the interface energy includes the added atoms' binding, against their own gas or crystal, so it can be negative", "every interface is clean and at 0 K; the search lets the outer 3 to 4 Å of each crystal mix, which for a reactive metal can take up most or all of the contact, as that may be only 11 Å thick", "the search is short and can miss the lowest arrangement, and the barriers have no image lowering or band bending", "the k-mesh is shifted to leave out the zone's centre, so states at a band's very edge aren't sampled; a negative barrier means that the Fermi level lies in the band, and its size is rough", "VASP supplied the band edges' small steps from the k-mesh to the true extrema, and the spin–orbit shift", "each face has one terminating atom for each of its outer atoms, and the search favoured arrangements that keep that layer on it under the contact"], "electron_barrier_eV": 4.12, "hole_barrier_eV": 1.17, "hse06_band_gap_eV": 5.3, "interface_energy_J_per_m2": -2.29, "interface_energy_with_no_reservoir_J_per_m2": -1.87, "values_are": "means over the cells", "cells_without_a_result": 0, "barrier_standard_error_eV": 0.52, "barrier_standard_error_is": "from the 0.52 eV by which such a contact's cells usually scatter", "chemical_potentials_against_the_elements_eV": {"C": 0.0, "Ni": -0.48, "Si": -0.48}, "cells": [{"contact_face": "(001)", "contact_strains_percent": [6.4, -1.4], "area_angstrom2": 35.9, "formula": "C120Ni20O16Si24", "electron_barrier_eV": 4.12, "hole_barrier_eV": 1.17, "interface_energy_J_per_m2": -2.29, "k_mesh": [6, 6, 1], "largest_force_eV_per_angstrom": 0.343, "relaxation_settled": true, "thickest_mixed_layer_angstrom": 0.0, "contact_atoms": 44, "contact_atoms_over_3.6_angstrom_from_the_semiconductors": 36, "structure_from_the_learned_potential": {"lattice_angstrom": [[5.035, 3.561, 0.0], [-5.035, 3.561, 0.0], [-2.536, 0.008, 36.588]], "species": ["Si", "Si", "Ni", "Ni", "Ni", "Ni", "Si", "Si", "Si", "Si", "O", "O", "O", "O", "O", "O", "O", "O", "C", "C", "C", "C", "C", "C", "C", "C", "C", "C", "C", "C", "C", "C", "C", "C", "C", "C", "C", "C", "C", "C", "C", "C", "C", "C", "C", "C", "C", "C", "C", "C", "C", "C", "C", "C", "C", "C", "C", "C", "C", "C", "C", "C", "C", "C", "C", "C", "C", "C", "C", "C", "C", "C", "C", "C", "C", "C", "C", "C", "C", "C", "C", "C", "C", "C", "C", "C", "C", "C", "C", "C", "C", "C", "C", "C", "C", "C", "C", "C", "C", "C", "C", "C", "C", "C", "C", "C", "C", "C", "C", "C", "C", "C", "C", "C", "C", "C", "C", "C", "C", "C", "C", "C", "C", "C", "C", "C", "C", "C", "C", "C", "C", "C", "C", "C", "C", "C", "C", "C", "O", "O", "O", "O", "O", "O", "O", "O", "Si", "Si", "Si", "Si", "Ni", "Ni", "Ni", "Ni", "Si", "Si", "Si", "Si", "Ni", "Ni", "Ni", "Ni", "Si", "Si", "Si", "Si", "Ni", "Ni", "Ni", "Ni", "Si", "Si", "Si", "Si", "Ni", "Ni", "Ni", "Ni", "Si", "Si"], "cartesian_positions_angstrom": [[-2.271, 2.732, -14.342], [2.764, 2.732, -14.342], [1.264, 0.946, -13.624], [1.264, 4.508, -13.624], [-1.243, 4.513, -13.393], [-1.243, 0.952, -13.394], [0.012, 6.285, -12.51], [0.012, 2.725, -12.514], [-2.51, 4.482, -11.452], [2.528, 4.482, -11.453], [-2.517, 2.751, -11.014], [2.526, 2.752, -11.013], [0.0, 2.791, -10.926], [0.003, 6.351, -10.922], [1.269, 4.48, -10.399], [1.266, 0.927, -10.399], [-1.264, 4.471, -10.376], [-1.26, 0.915, -10.38], [0.001, 2.59, -9.519], [0.008, 6.145, -9.514], [-2.514, 2.602, -9.455], [2.523, 2.6, -9.455], [1.269, 5.314, -9.357], [1.265, 1.764, -9.36], [-1.259, 1.764, -9.355], [-1.257, 5.322, -9.352], [-0.001, 3.567, -8.226], [0.007, 0.008, -8.225], [2.526, 3.569, -8.21], [-2.516, 3.572, -8.211], [1.263, 4.432, -8.142], [3.783, 4.446, -8.141], [-3.774, 4.446, -8.143], [-1.257, 4.445, -8.136], [0.001, 2.66, -6.939], [0.01, 6.217, -6.943], [2.516, 2.66, -6.932], [-2.516, 2.661, -6.934], [1.265, 5.326, -6.914], [-1.256, 1.77, -6.907], [1.258, 1.772, -6.908], [-1.255, 5.337, -6.908], [2.521, 3.555, -5.671], [0.0, 3.556, -5.669], [0.0, 7.12, -5.677], [-2.514, 3.556, -5.671], [-3.773, 4.448, -5.655], [3.776, 4.451, -5.653], [-1.257, 4.45, -5.659], [1.261, 4.445, -5.661], [2.518, 2.665, -4.407], [-2.519, 2.664, -4.407], [1.26, 1.777, -4.402], [0.004, 6.227, -4.41], [1.26, 5.332, -4.406], [0.002, 2.664, -4.404], [-1.258, 1.777, -4.4], [-1.256, 5.338, -4.405], [-2.518, 3.561, -3.147], [1.259, 4.451, -3.147], [0.0, 0.0, -3.147], [-1.259, 4.451, -3.147], [0.0, 3.561, -3.147], [-1.259, 0.89, -3.147], [2.518, 3.561, -3.147], [1.259, 0.89, -3.147], [-1.259, 5.341, -1.888], [-2.518, 2.67, -1.888], [1.259, 1.78, -1.888], [0.0, 6.231, -1.888], [1.259, 5.341, -1.888], [0.0, 2.67, -1.888], [-1.259, 1.78, -1.888], [2.518, 2.67, -1.888], [0.0, 0.0, -0.629], [-1.259, 4.451, -0.629], [2.518, 3.561, -0.629], [1.259, 0.89, -0.629], [-2.518, 3.561, -0.629], [1.259, 4.451, -0.629], [0.0, 3.561, -0.629], [-1.259, 0.89, -0.629], [1.259, 1.78, 0.629], [0.0, 6.231, 0.629], [-1.259, 1.78, 0.629], [2.518, 2.67, 0.629], [-1.259, 5.341, 0.629], [-2.518, 2.67, 0.629], [1.259, 5.341, 0.629], [0.0, 2.67, 0.629], [2.518, 3.561, 1.888], [1.259, 0.89, 1.888], [0.0, 3.561, 1.888], [-1.259, 0.89, 1.888], [0.0, 0.0, 1.888], [-1.259, 4.451, 1.888], [-2.518, 3.561, 1.888], [1.259, 4.451, 1.888], [-1.259, 1.78, 3.147], [2.518, 2.67, 3.147], [1.259, 5.341, 3.147], [0.0, 2.67, 3.147], [1.259, 1.78, 3.147], [0.0, 6.231, 3.147], [-1.259, 5.341, 3.147], [-2.518, 2.67, 3.147], [-3.775, 4.452, 4.4], [-1.254, 4.451, 4.396], [-1.263, 0.896, 4.399], [1.262, 4.455, 4.4], [0.006, 3.565, 4.415], [2.517, 3.561, 4.411], [-0.002, 0.01, 4.409], [-2.515, 3.565, 4.409], [-1.25, 5.334, 5.649], [-1.259, 1.78, 5.65], [1.259, 1.779, 5.648], [1.252, 5.34, 5.651], [2.524, 2.663, 5.675], [-2.521, 2.669, 5.674], [0.001, 2.667, 5.684], [0.0, 6.235, 5.68], [-1.26, 0.892, 6.882], [-1.262, 4.452, 6.884], [1.255, 4.454, 6.888], [-3.778, 4.454, 6.885], [2.513, 3.581, 6.948], [-2.523, 3.58, 6.955], [-0.002, 3.583, 6.968], [0.0, 0.02, 6.965], [-1.26, 1.774, 8.095], [-1.268, 5.337, 8.094], [1.266, 1.767, 8.101], [1.267, 5.331, 8.104], [2.514, 2.617, 8.196], [-2.514, 2.613, 8.202], [0.005, 2.594, 8.26], [0.001, 6.155, 8.257], [-1.263, 0.928, 9.121], [-1.269, 4.488, 9.117], [1.265, 0.934, 9.143], [1.265, 4.492, 9.141], [0.003, 2.796, 9.675], [-0.004, 6.361, 9.672], [2.517, 2.763, 9.766], [-2.516, 2.763, 9.771], [-2.511, 4.494, 10.197], [2.526, 4.493, 10.196], [0.005, 2.741, 11.261], [0.003, 6.302, 11.259], [-1.261, 0.963, 12.139], [-1.26, 4.524, 12.14], [1.246, 0.963, 12.378], [1.246, 4.525, 12.378], [2.746, 2.744, 13.087], [-2.289, 2.744, 13.088], [-0.326, 0.963, 14.196], [-0.325, 4.524, 14.196], [1.147, 2.742, 14.663], [-3.888, 2.742, 14.664], [-1.365, 2.745, 15.32], [3.67, 2.745, 15.32], [2.119, 4.524, 15.799], [-2.917, 4.524, 15.799], [0.305, 2.742, 16.864], [0.305, 6.303, 16.864], [-1.25, 0.961, 17.343], [-1.25, 4.522, 17.343], [1.268, 4.521, 17.99], [1.268, 0.961, 17.99], [-2.213, 2.742, 18.47], [2.822, 2.742, 18.47], [-0.398, 0.959, 19.535], [-0.398, 4.52, 19.535], [1.154, 2.739, 20.016], [-3.881, 2.739, 20.016], [-1.37, 2.74, 20.668], [3.666, 2.739, 20.668], [2.196, 4.519, 21.141], [-2.84, 4.519, 21.141]]}, "structure_relaxed_in_r2scan": {"lattice_angstrom": [[5.035, 3.561, 0.0], [-5.035, 3.561, 0.0], [-2.573, 0.006, 36.589]], "species": ["Si", "Si", "Ni", "Ni", "Ni", "Ni", "Si", "Si", "Si", "Si", "O", "O", "O", "O", "O", "O", "O", "O", "C", "C", "C", "C", "C", "C", "C", "C", "C", "C", "C", "C", "C", "C", "C", "C", "C", "C", "C", "C", "C", "C", "C", "C", "C", "C", "C", "C", "C", "C", "C", "C", "C", "C", "C", "C", "C", "C", "C", "C", "C", "C", "C", "C", "C", "C", "C", "C", "C", "C", "C", "C", "C", "C", "C", "C", "C", "C", "C", "C", "C", "C", "C", "C", "C", "C", "C", "C", "C", "C", "C", "C", "C", "C", "C", "C", "C", "C", "C", "C", "C", "C", "C", "C", "C", "C", "C", "C", "C", "C", "C", "C", "C", "C", "C", "C", "C", "C", "C", "C", "C", "C", "C", "C", "C", "C", "C", "C", "C", "C", "C", "C", "C", "C", "C", "C", "C", "C", "C", "C", "O", "O", "O", "O", "O", "O", "O", "O", "Si", "Si", "Si", "Si", "Ni", "Ni", "Ni", "Ni", "Si", "Si", "Si", "Si", "Ni", "Ni", "Ni", "Ni", "Si", "Si", "Si", "Si", "Ni", "Ni", "Ni", "Ni", "Si", "Si", "Si", "Si", "Ni", "Ni", "Ni", "Ni", "Si", "Si"], "cartesian_positions_angstrom": [[-2.222, 2.726, -14.362], [2.813, 2.726, -14.362], [1.265, 0.941, -13.586], [1.265, 4.502, -13.586], [-1.242, 4.506, -13.389], [-1.242, 0.945, -13.39], [0.055, 6.275, -12.497], [0.056, 2.715, -12.497], [-2.52, 4.48, -11.444], [2.515, 4.481, -11.446], [-2.533, 2.746, -11.018], [2.516, 2.747, -11.026], [-0.007, 2.799, -10.925], [-0.008, 6.357, -10.926], [1.257, 4.483, -10.402], [1.259, 0.921, -10.401], [-1.273, 4.476, -10.383], [-1.27, 0.916, -10.39], [0.001, 2.595, -9.512], [-0.003, 6.156, -9.512], [-2.521, 2.605, -9.447], [2.516, 2.61, -9.455], [1.261, 5.332, -9.365], [1.265, 1.773, -9.367], [-1.267, 1.774, -9.365], [-1.269, 5.334, -9.358], [-0.006, 3.577, -8.235], [-0.006, 0.02, -8.235], [2.516, 3.585, -8.226], [-2.523, 3.578, -8.214], [1.25, 4.447, -8.149], [3.776, 4.453, -8.15], [-3.783, 4.45, -8.152], [-1.261, 4.448, -8.146], [-0.004, 2.667, -6.952], [-0.006, 6.226, -6.953], [2.512, 2.668, -6.947], [-2.523, 2.66, -6.936], [1.25, 5.335, -6.916], [-1.26, 1.775, -6.914], [1.252, 1.776, -6.916], [-1.264, 5.337, -6.915], [2.512, 3.563, -5.675], [-0.005, 3.563, -5.68], [-0.003, 7.12, -5.679], [-2.52, 3.564, -5.672], [-3.782, 4.454, -5.662], [3.775, 4.449, -5.664], [-1.261, 4.454, -5.663], [1.252, 4.456, -5.66], [2.517, 2.673, -4.409], [-2.52, 2.669, -4.408], [1.257, 1.779, -4.404], [-0.005, 6.234, -4.412], [1.253, 5.34, -4.401], [-0.004, 2.673, -4.414], [-1.26, 1.775, -4.409], [-1.262, 5.337, -4.407], [-2.518, 3.561, -3.147], [1.259, 4.451, -3.147], [0.0, 0.0, -3.147], [-1.259, 4.451, -3.147], [0.0, 3.561, -3.147], [-1.259, 0.89, -3.147], [2.518, 3.561, -3.147], [1.259, 0.89, -3.147], [-1.259, 5.341, -1.888], [-2.518, 2.67, -1.888], [1.259, 1.78, -1.888], [0.0, 6.231, -1.888], [1.259, 5.341, -1.888], [0.0, 2.67, -1.888], [-1.259, 1.78, -1.888], [2.518, 2.67, -1.888], [0.0, 0.0, -0.629], [-1.259, 4.451, -0.629], [2.518, 3.561, -0.629], [1.259, 0.89, -0.629], [-2.518, 3.561, -0.629], [1.259, 4.451, -0.629], [0.0, 3.561, -0.629], [-1.259, 0.89, -0.629], [1.259, 1.78, 0.629], [0.0, 6.231, 0.629], [-1.259, 1.78, 0.629], [2.518, 2.67, 0.629], [-1.259, 5.341, 0.629], [-2.518, 2.67, 0.629], [1.259, 5.341, 0.629], [0.0, 2.67, 0.629], [2.518, 3.561, 1.888], [1.259, 0.89, 1.888], [0.0, 3.561, 1.888], [-1.259, 0.89, 1.888], [0.0, 0.0, 1.888], [-1.259, 4.451, 1.888], [-2.518, 3.561, 1.888], [1.259, 4.451, 1.888], [-1.259, 1.78, 3.147], [2.518, 2.67, 3.147], [1.259, 5.341, 3.147], [0.0, 2.67, 3.147], [1.259, 1.78, 3.147], [0.0, 6.231, 3.147], [-1.259, 5.341, 3.147], [-2.518, 2.67, 3.147], [-3.782, 4.458, 4.405], [-1.264, 4.452, 4.399], [-1.263, 0.894, 4.402], [1.256, 4.456, 4.401], [-0.003, 3.562, 4.414], [2.513, 3.562, 4.413], [-0.004, 0.001, 4.415], [-2.524, 3.562, 4.41], [-1.259, 5.332, 5.653], [-1.261, 1.78, 5.653], [1.254, 1.781, 5.658], [1.253, 5.34, 5.652], [2.519, 2.658, 5.673], [-2.524, 2.663, 5.674], [-0.004, 2.667, 5.686], [-0.006, 6.221, 5.683], [-1.258, 0.892, 6.884], [-1.266, 4.449, 6.887], [1.255, 4.45, 6.885], [-3.782, 4.452, 6.891], [2.517, 3.58, 6.95], [-2.525, 3.574, 6.957], [-0.005, 3.582, 6.969], [-0.004, 0.015, 6.967], [-1.266, 1.774, 8.096], [-1.272, 5.335, 8.101], [1.255, 1.773, 8.107], [1.259, 5.329, 8.104], [2.508, 2.609, 8.184], [-2.52, 2.604, 8.192], [-0.004, 2.603, 8.25], [-0.004, 6.158, 8.252], [-1.277, 0.917, 9.12], [-1.278, 4.476, 9.126], [1.248, 0.923, 9.139], [1.254, 4.476, 9.137], [-0.013, 2.799, 9.664], [-0.017, 6.358, 9.667], [2.502, 2.752, 9.753], [-2.538, 2.751, 9.762], [-2.53, 4.486, 10.182], [2.51, 4.485, 10.181], [0.028, 2.72, 11.237], [0.027, 6.281, 11.239], [-1.275, 0.948, 12.128], [-1.276, 4.508, 12.128], [1.23, 0.944, 12.33], [1.231, 4.504, 12.328], [2.775, 2.728, 13.102], [-2.261, 2.728, 13.102], [-0.3, 0.949, 14.185], [-0.3, 4.51, 14.184], [1.163, 2.73, 14.667], [-3.872, 2.73, 14.667], [-1.337, 2.731, 15.338], [3.699, 2.731, 15.338], [2.115, 4.511, 15.793], [-2.92, 4.511, 15.793], [0.319, 2.73, 16.87], [0.319, 6.291, 16.87], [-1.242, 0.95, 17.327], [-1.242, 4.51, 17.327], [1.274, 4.51, 18.001], [1.274, 0.95, 18.001], [-2.202, 2.73, 18.456], [2.833, 2.73, 18.456], [-0.408, 0.95, 19.534], [-0.408, 4.511, 19.534], [1.174, 2.73, 19.989], [-3.862, 2.729, 19.989], [-1.365, 2.731, 20.66], [3.67, 2.731, 20.66], [2.205, 4.51, 21.144], [-2.831, 4.51, 21.144]]}}], "notes_on_the_results": {"notes": ["the search could add or remove atoms at the chemical potentials given, as if from a reservoir, and the interface energy includes what that gained; had the two crystals been their only source, with pure elements left over, the same cells would give −1.87 J/m², or less if those elements reacted in turn"]}, "run_times": ["structure search with the learned potential PET-MAD, 4 runs (180 to 246 atoms): 958 to 2,703 s each on 16 vCPUs (AMD EPYC, Intel Xeon).", "r²SCAN relaxation in our DFT code (180 atoms): 244 s on 16 vCPUs (Intel Xeon).", "r²SCAN single point in our DFT code (180 atoms): 1,715 s on 16 vCPUs (Intel Xeon)."]}